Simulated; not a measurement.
{"material": "amorphous TbYO₃ on GaN", "family": "amorphous insulators on GaN and silicon carbide", "design": {"channel": "GaN", "host": "Tb", "guest": "Y", "share": 0.5, "nitrogen": 0}, "what": "one cell of amorphous TbYO₃", "formula": "Tb19Y19O57", "method": "Quenched from the melt with the learned potential PET-MAD, which also gave the vibrations, and relaxed with its cell in r²SCAN (our DFT code). The gap with vibrations is from one snapshot, so its difference from the gap at rest is noisy. A gap is at Γ. It passes over one filled level for every 20 anions, and up to as many empty ones that are spread over fewer than ten atoms. The optical permittivity is from r²SCAN in VASP.", "check_against_measurements": {"summary": "Barriers for holes were compared with 18 photoemission values from three groups, mostly of simple oxides on GaN. A change of insulator within one group's values was 0.63 eV off, against 1.03 eV for predicting no change, but among the metal oxides alone it was hardly better than predicting no change. Barriers for electrons failed the same check (1.6 eV off, no better than no change), and oxynitrides, the interface's own dipole and the other properties are unchecked.", "properties": {"barrier for holes": {"bar": "missed, with an error in a change of 0.63 eV, where 0.5 was allowed and predicting no change gives 1.03", "least_change_taken_as_resolved": "0.65 eV"}}, "failed": {"barrier for electrons": "an error in a change of 1.63 eV, against a bar of 0.50 and 1.60 for predicting no change"}}, "known_limit": "Against 12 measured cases on GaN and SiC, ten of this method's conduction edges were within about 0.8 eV, as often high as low. MgO's was about 3 eV too low, and that of an oxide of Al and Ti 1.5 eV too high. So a change in the barrier for electrons between insulators was no better than predicting none. Where our DFT code holds a lanthanide's 4f shell in the core, it uses pslibrary's PAW files with an added f projector. That projector was set by agreement with VASP, so a repeat in VASP isn't wholly independent.", "caveats": ["The learned potential treated Tb as Y. DFT has Tb with its 4f shell in the core, so the edges leave out any 4f levels.", "By our own rule, a cell is partly crystallised if its cations' strongest Bragg peak is over half a perfect crystal's. Glassy ones have 0.15 to 0.4 of it, and some lie between.", "The hybrid's gaps of these glasses can miss those of real films by about 2 eV either way. Silica's is 9.9 eV against a measured 8.9 (Afanas'ev and Stesmans, 2000), and MgO's barriers on GaN are 2.3 eV for holes and 0.1 for electrons, against a measured 1.2 and 2.8 (Supardan and colleagues, 2019)."], "quench_ps": 13.8, "partly_crystallised": false, "density_g_cm3": 6.477, "optical_permittivity_zz": 3.847, "gap_ev": {"r2scan": 4.157, "hse06": 5.126, "dielectric_dependent_pbe0": 5.947, "dielectric_dependent_pbe0_with_vibrations": 5.801}, "cations": {"Tb": {"anions_around": 6.105, "median_bond_angstrom": 2.308}, "Y": {"anions_around": 6.158, "median_bond_angstrom": 2.293}}, "largest_force_left_ev_angstrom": 0.044, "structure_from_learned_potential": {"lattice_angstrom": [[11.347, 0.0, 0.0], [0.0, 11.347, 0.0], [0.0, 0.0, 11.347]], "sites_fractional": [["O", 0.5978, 0.7985, 0.8194], ["O", 0.2779, 0.2168, 0.1413], ["Y", 0.9063, 0.8981, 0.9673], ["Tb", 0.9437, 0.5924, 0.9553], ["Tb", 0.323, 0.0914, 0.2918], ["O", 0.5903, 0.0657, 0.9508], ["Y", 0.5126, 0.6599, 0.6982], ["O", 0.9064, 0.4283, 0.8503], ["Tb", 0.5925, 0.1461, 0.6433], ["Y", 0.7527, 0.1677, 0.9476], ["Y", 0.7567, 0.4224, 0.7432], ["Tb", 0.8319, 0.2874, 0.4551], ["O", 0.4379, 0.2915, 0.6793], ["O", 0.0166, 0.5797, 0.599], ["Tb", 0.8401, 0.7574, 0.2212], ["Y", 0.6328, 0.9632, 0.1338], ["Y", 0.1342, 0.8821, 0.398], ["O", 0.7022, 0.8989, 0.3089], ["O", 0.2359, 0.7569, 0.2964], ["O", 0.6836, 0.2527, 0.7781], ["O", 0.3125, 0.8543, 0.7956], ["Y", 0.28, 0.1888, 0.7431], ["Tb", 0.1239, 0.1933, 0.4745], ["O", 0.3874, 0.5787, 0.8225], ["O", 0.9313, 0.863, 0.5967], ["Tb", 0.9973, 0.0494, 0.7138], ["O", 0.2325, 0.7428, 0.0312], ["O", 0.8125, 0.4413, 0.5651], ["Y", 0.848, 0.6144, 0.5012], ["O", 0.735, 0.6585, 0.3516], ["O", 0.4572, 0.787, 0.5623], ["Tb", 0.4727, 0.9365, 0.8687], ["Tb", 0.631, 0.5392, 0.2375], ["Y", 0.1019, 0.4811, 0.4566], ["Y", 0.638, 0.2405, 0.2701], ["O", 0.815, 0.0362, 0.0789], ["Tb", 0.9283, 0.4198, 0.1978], ["O", 0.1798, 0.0672, 0.6205], ["O", 0.4543, 0.8929, 0.063], ["Y", 0.2506, 0.554, 0.9505], ["Y", 0.0771, 0.4089, 0.7557], ["Tb", 0.3338, 0.3927, 0.2153], ["Y", 0.8315, 0.986, 0.4457], ["O", 0.988, 0.5901, 0.3241], ["O", 0.4569, 0.5416, 0.5575], ["O", 0.3075, 0.097, 0.9187], ["O", 0.5423, 0.6227, 0.0887], ["O", 0.7982, 0.5651, 0.1003], ["O", 0.5079, 0.3927, 0.2959], ["O", 0.4392, 0.0505, 0.7038], ["O", 0.3097, 0.2416, 0.4027], ["O", 0.7371, 0.8157, 0.0673], ["O", 0.0665, 0.5012, 0.0753], ["Y", 0.4637, 0.4104, 0.8388], ["Tb", 0.2049, 0.9098, 0.9466], ["O", 0.7639, 0.3918, 0.2974], ["O", 0.9331, 0.1366, 0.5442], ["Y", 0.346, 0.6669, 0.4456], ["O", 0.5044, 0.1048, 0.2151], ["O", 0.9814, 0.752, 0.0819], ["O", 0.6491, 0.2568, 0.0796], ["O", 0.1964, 0.7731, 0.5533], ["Y", 0.3265, 0.9218, 0.6105], ["O", 0.7027, 0.7037, 0.5947], ["O", 0.423, 0.372, 0.0184], ["O", 0.1217, 0.0693, 0.3237], ["O", 0.2925, 0.5582, 0.1433], ["O", 0.0566, 0.8931, 0.8251], ["O", 0.8077, 0.1389, 0.3243], ["O", 0.3163, 0.954, 0.4197], ["O", 0.9785, 0.2538, 0.1079], ["O", 0.0708, 0.024, 0.0426], ["O", 0.9515, 0.8915, 0.3169], ["O", 0.4915, 0.692, 0.3217], ["Tb", 0.4553, 0.1857, 0.0398], ["Tb", 0.1365, 0.2092, 0.9995], ["O", 0.6821, 0.9718, 0.572], ["O", 0.6175, 0.2494, 0.4834], ["O", 0.1007, 0.5954, 0.8325], ["Tb", 0.3961, 0.7304, 0.1519], ["O", 0.008, 0.3326, 0.3742], ["Tb", 0.7617, 0.8508, 0.7126], ["Tb", 0.6094, 0.7922, 0.4397], ["Y", 0.1212, 0.6574, 0.1807], ["Tb", 0.0726, 0.7399, 0.6976], ["O", 0.2767, 0.4918, 0.3881], ["O", 0.8321, 0.0122, 0.8187], ["O", 0.848, 0.732, 0.852], ["O", 0.0735, 0.2008, 0.8099], ["Tb", 0.9615, 0.0855, 0.2002], ["O", 0.2377, 0.3645, 0.8581], ["O", 0.1545, 0.3455, 0.5925], ["Y", 0.4387, 0.3666, 0.491], ["Y", 0.6673, 0.6717, 0.9601], ["O", 0.6231, 0.5311, 0.8166]]}, "structure_after_r2scan": {"lattice_angstrom": [[11.411, 0.673, 0.026], [0.673, 11.226, 0.243], [0.026, 0.243, 11.294]], "sites_fractional": [["O", 0.5903, 0.8052, 0.8153], ["O", 0.2495, 0.2129, 0.1287], ["Y", 0.8807, 0.9136, 0.948], ["Tb", 0.9532, 0.5957, 0.9569], ["Tb", 0.3163, 0.0818, 0.2686], ["O", 0.5545, 0.0877, 0.9217], ["Y", 0.4772, 0.6684, 0.7323], ["O", 0.8794, 0.4484, 0.8653], ["Tb", 0.6029, 0.1553, 0.73], ["Y", 0.8177, 0.2797, 0.9456], ["Y", 0.6997, 0.4568, 0.6786], ["Tb", 0.8405, 0.2797, 0.4641], ["O", 0.4396, 0.2777, 0.6798], ["O", 0.0576, 0.5581, 0.5906], ["Tb", 0.8374, 0.7602, 0.2127], ["Y", 0.6195, 0.9859, 0.1252], ["Y", 0.1273, 0.8813, 0.3899], ["O", 0.6943, 0.8967, 0.295], ["O", 0.2454, 0.7609, 0.2933], ["O", 0.6628, 0.3118, 0.8234], ["O", 0.3257, 0.8275, 0.7933], ["Y", 0.281, 0.1996, 0.7288], ["Tb", 0.1341, 0.1586, 0.469], ["O", 0.392, 0.5516, 0.8501], ["O", 0.9214, 0.8011, 0.5679], ["Tb", 0.9806, 0.063, 0.7155], ["O", 0.2348, 0.7369, 0.0301], ["O", 0.8716, 0.4283, 0.5884], ["Y", 0.8849, 0.6127, 0.499], ["O", 0.7548, 0.6486, 0.3509], ["O", 0.4544, 0.7756, 0.5541], ["Tb", 0.4543, 0.9385, 0.8768], ["Tb", 0.6487, 0.5354, 0.2365], ["Y", 0.1387, 0.4432, 0.4564], ["Y", 0.6673, 0.2468, 0.2196], ["O", 0.7728, 0.0948, 0.0797], ["Tb", 0.9475, 0.4251, 0.2141], ["O", 0.1719, 0.0631, 0.6522], ["O", 0.4426, 0.9122, 0.0862], ["Y", 0.2495, 0.5023, 0.9543], ["Y", 0.0313, 0.4097, 0.7386], ["Tb", 0.3585, 0.3706, 0.2349], ["Y", 0.8196, 0.9713, 0.4366], ["O", 0.0162, 0.5796, 0.3275], ["O", 0.5173, 0.5271, 0.5892], ["O", 0.2733, 0.075, 0.9107], ["O", 0.5508, 0.6102, 0.068], ["O", 0.8112, 0.5855, 0.1126], ["O", 0.5356, 0.3796, 0.3074], ["O", 0.436, 0.042, 0.7059], ["O", 0.2874, 0.2413, 0.3745], ["O", 0.7334, 0.8416, 0.0533], ["O", 0.0817, 0.4987, 0.0843], ["Y", 0.5475, 0.4455, 0.9424], ["Tb", 0.1815, 0.8965, 0.9279], ["O", 0.7798, 0.3848, 0.3032], ["O", 0.947, 0.0981, 0.5244], ["Y", 0.3575, 0.6625, 0.4436], ["O", 0.4968, 0.1496, 0.1881], ["O", 0.9803, 0.7619, 0.0702], ["O", 0.6849, 0.3688, 0.0728], ["O", 0.2067, 0.7742, 0.5492], ["Y", 0.3261, 0.9233, 0.6145], ["O", 0.7199, 0.6666, 0.5966], ["O", 0.4037, 0.3699, 0.0329], ["O", 0.1163, 0.0609, 0.2888], ["O", 0.3006, 0.5484, 0.1657], ["O", 0.0385, 0.8833, 0.805], ["O", 0.8013, 0.1377, 0.329], ["O", 0.2759, 0.9895, 0.4363], ["O", 0.9547, 0.2634, 0.1002], ["O", 0.0327, 0.0206, 0.0151], ["O", 0.9497, 0.8895, 0.3025], ["O", 0.502, 0.6781, 0.3157], ["Tb", 0.4018, 0.1852, 0.0103], ["Tb", 0.1128, 0.2025, 0.9883], ["O", 0.6723, 0.9332, 0.5426], ["O", 0.6678, 0.2854, 0.5697], ["O", 0.098, 0.5768, 0.8274], ["Tb", 0.3963, 0.7222, 0.1434], ["O", 0.0194, 0.3204, 0.3793], ["Tb", 0.7514, 0.83, 0.6965], ["Tb", 0.6168, 0.7747, 0.442], ["Y", 0.1292, 0.6594, 0.1786], ["Tb", 0.0795, 0.7255, 0.6834], ["O", 0.3186, 0.4788, 0.4262], ["O", 0.7995, 0.013, 0.7762], ["O", 0.8452, 0.7431, 0.8562], ["O", 0.9825, 0.219, 0.8236], ["Tb", 0.9464, 0.0787, 0.1905], ["O", 0.1999, 0.3288, 0.8657], ["O", 0.1513, 0.3071, 0.6034], ["Y", 0.4807, 0.367, 0.5138], ["Y", 0.6848, 0.6869, 0.9566], ["O", 0.6319, 0.5668, 0.8233]]}, "run_times": ["r²SCAN and HSE06 on the channel's crystal in our DFT code (4 atoms): 11 s on 16 vCPUs (Intel Xeon).", "melt, quench and vibrations of the glass with PET-MAD, 6 runs (95 atoms): 1,433 to 2,100 s each on 4 vCPUs (AMD EPYC).", "r²SCAN relaxation of the glass in our DFT code, 6 runs (95 atoms): 122 to 414 s each on 16 vCPUs (AMD EPYC, Intel Xeon).", "levels of the glass in our DFT code, once with HSE06 and twice with dielectric-dependent PBE0, 6 runs (95 atoms): 198 to 350 s each on 16 vCPUs (AMD EPYC, Intel Xeon).", "melt and quench of the insulator on the channel with PET-MAD, 10 runs (277 atoms): 621 to 1,674 s each on 16 vCPUs (AMD EPYC, Intel Xeon).", "r²SCAN relaxation of the stack in our DFT code, 10 runs (367 atoms): 305 to 1,172 s each on 16 vCPUs (AMD EPYC, Intel Xeon)."]}